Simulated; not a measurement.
{"formula": "HfFe2Si2", "space_group": "Pbcm", "property": "magnetic ground state among collinear orders", "method": {"name": "r²SCAN", "program": "dft", "known_error": "On metals of V to Ni other than oxides and halides in our tests, it told rightly whether a magnet has a net moment or is an antiferromagnet in 82 of 96, made strong magnets' net moments 14% too large on average, and gave moments to 13 of 22 that have no magnetic order."}, "notes": ["The moments are spins alone, and a site's is that within a sphere whose radius is about 0.4 of its atom's shortest bond.", "A label such as Fe1 counts that element's sites, in the structure's order.", "The values with spin–orbit coupling rest on a further run, with no atom moved and the spins started along c. All the others leave it out.", "r²SCAN can give a metal moments that are too large, or that the real one lacks, and can choose the wrong order."], "caution": "Some of these results are doubtful; see the notes after them.", "structure": {"cell": {"a": 7.42, "b": 7.1, "c": 4.992}, "sites": [["Hf", "4d", 0.2476, 0.1005, 0.25], ["Fe", "4c", 0.6135, 0.25, 0], ["Fe", "4d", 0.1103, 0.4865, 0.25], ["Si", "4c", 0.9425, 0.25, 0], ["Si", "4d", 0.4162, 0.4501, 0.25]], "relaxed_in": "r²SCAN", "starting_structure": "a calculated one from the Materials Project"}, "values": {"magnetic_order": "antiferromagnetic", "kind_of_order_is_decided_in_this_method": true, "net_moment_μB_per_formula_unit": 0.0, "site_moments_μB": {"Hf": [0.05, -0.05], "Fe1": [2.11, -2.11], "Fe2": [1.29, -1.29]}, "with_spin_orbit": {"sizes_of_spin_moments_μB": {"Fe": {"from": 1.28, "to": 2.11}}}, "without_it_on_the_same_k_points": {"sizes_of_spin_moments_μB": {"Fe": {"from": 1.29, "to": 2.12}}}, "list_of_orders": [{"order": "the ground state's order (spins opposed in none of the Fe1–Fe1 pairs at 2.48 Å, all of the Fe2–Fe2 pairs at 2.97 Å, none of the Fe1–Fe2 pairs at 3.05 Å and all of the Fe1–Fe1 pairs at 3.91 Å)", "energy_meV_per_magnetic_atom": -51}, {"order": "spins opposed in none of the Fe1–Fe1 pairs at 2.48 Å, half of the Fe2–Fe2 pairs at 2.97 Å, none of the Fe1–Fe2 pairs at 3.05 Å and half of the Fe1–Fe1 pairs at 3.91 Å", "energy_meV_per_magnetic_atom": -33}, {"order": "spins opposed in none of the Fe1–Fe1 pairs at 2.48 Å, none of the Fe2–Fe2 pairs at 2.97 Å, half of the Fe1–Fe2 pairs at 3.05 Å and all of the Fe1–Fe1 pairs at 3.91 Å", "energy_meV_per_magnetic_atom": -32}, {"order": "parallel spins (0.4 to 1.9 μB on Fe)", "energy_meV_per_magnetic_atom": 0}, {"order": "spins opposed in all of the Fe1–Fe1 pairs at 2.48 Å, none of the Fe2–Fe2 pairs at 2.97 Å, half of the Fe1–Fe2 pairs at 3.05 Å and all of the Fe1–Fe1 pairs at 3.91 Å", "energy_meV_per_magnetic_atom": 46}]}, "ground_state": {"method": "r²SCAN", "program": "dft", "energy_above_hull_meV_per_atom": 0}, "notes_on_the_results": {"notes": ["By their coarse meshes of k-points, the list's energies can be several meV off.", "Spins are parallel out to 2.50 Å, and opposed in all of the Fe2–Fe2 pairs at 2.99 Å and in none of the Fe1–Fe2 pairs at 3.04 Å. The spins form alternating (110) layers, 1.0 to 1.4 Å apart.", "This is the lowest state found from 50 collinear starts. The list's distances and energies, per Fe, are from rougher runs with fewer k-points, on the structure relaxed from parallel spins. With the two compared states relaxed and with the full k-points, this state lies 57 meV per Fe below parallel spins. The list leaves out further states, from −30 up."]}}